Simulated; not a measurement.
{"formula": "Ba2AlNbS6", "space_group": "R-3m", "property": "orbital make-up of the electronic states", "method": {"name": "r²SCAN, with Löwdin's projections of the states", "program": "our DFT code", "known_error": "In our tests on 61 crystals, our DFT code and VASP agreed within 0.05 eV on a centre and 1 point on a share nine times in ten, but another choice of orbitals often changes a share by 10 to 60% of itself, and typically moves a centre by 0.1 eV, or by 0.3 for an early metal's d and 0.7 for a metal's p."}, "notes": ["Our DFT code projects the states on free atoms' orbitals, made orthogonal by Löwdin's method, and our own script averages over energy, so counts and shares are approximate.", "A shell's centre is the mean energy of the middle 80% of its filled states, over all its element's atoms, and its marks are the means around their 10% and 90% points. Its count includes its share of the bonds, so a formally empty shell has one too.", "Energies are from the valence-band top, and states are counted down to −17 eV. A shell may have gaps between its marks, so its centre is a mean and needn't be a level. Weight in a distant band can pull a mark far out, and the centre too.", "The shares of the highest filled and the lowest empty state are means over any states that are degenerate with them. Those within 0.3 eV can differ, since a flatter band nearby can outweigh that state.", "The rest of the states lies in shells that aren't named, such as most elements' outer s, or in no orbital, as between the atoms. Most metals' empty p shells aren't projected on, so their neighbours' counts and shares take in part of that weight.", "The empty d shell of Ba is projected on for the shares, and not for the counts.", "The d shell of Ba is wide enough to take in part of the neighbours' states, so its weight in the filled states can be too high.", "These states are calculated without spin–orbit coupling, which would split Ba 5p."], "caution": "The crystal's structure or ground state is in some doubt; see the notes after the results.", "values": {"filled_shells": {"Ba 5p": {"electrons_per_atom": 6.0, "centre_eV": -12.83, "lower_mark_eV": -13.5, "upper_mark_eV": -12.1}, "Al 3p": {"electrons_per_atom": 1.8, "centre_eV": null, "lower_mark_eV": null, "upper_mark_eV": -2.9}, "Nb 4d": {"electrons_per_atom": 3.8, "centre_eV": null, "lower_mark_eV": null, "upper_mark_eV": -2.0}, "S 3p": {"electrons_per_atom": 4.9, "centre_eV": -2.56, "lower_mark_eV": -4.9, "upper_mark_eV": -0.8}}, "shares_within_0.3_eV_of_the_valence_band_top_percent": {"S 3p": 95, "Ba 5d": 2, "Nb 4d": 1, "the rest": 1}, "shares_within_0.3_eV_of_the_conduction_band_bottom_percent": {"Nb 4d": 67, "S 3p": 21, "Ba 5d": 5, "the rest": 7}, "shares_of_the_highest_filled_state_percent": {"S 3p": 99, "the rest": 1}, "shares_of_the_lowest_empty_state_percent": {"Nb 4d": 70, "S 3p": 17, "Ba 5d": 6, "the rest": 7}}, "structure": {"cell": {"a": 6.845, "c": 34.126}, "sites": [["Ba", "6c", 0, 0, 0.1239], ["Ba", "6c", 0, 0, 0.2922], ["Al", "3a", 0, 0, 0], ["Al", "3b", 0, 0, 0.5], ["Nb", "6c", 0, 0, 0.414], ["S", "18h", 0.1638, 0.8362, 0.0405], ["S", "18h", 0.1635, 0.8365, 0.4583]], "relaxed_in": "r²SCAN", "starting_structure": "a calculated one from the Alexandria database"}, "ground_state": {"method": "r²SCAN", "program": "our DFT code", "energy_above_hull_meV_per_atom": 87, "magnetic_order": "none"}, "notes_on_the_results": {"notes": ["Part of Al 3p lies far down, among the s bands, which pull its lower mark down to −13.3 eV, and can pull its centre too, which comes out at −8.22 eV, so neither is given as a value.", "Part of Nb 4d lies far down, among the s bands, which pull its lower mark down to −10.4 eV, and can pull its centre too, which comes out at −4.19 eV, so neither is given as a value.", "The highest energy at which Ba 5p holds most of the states is −12.54 eV, with no empty range between that and the next filled states.", "The remaining notes are on the crystal's structure and ground state.", "In r²SCAN, a gap as narrow as this crystal's is often half the real one, or less."]}, "run_times": {"this_property": ["Our DFT code, r²SCAN single point with density of states, 2 runs (20 atoms, 5×5×5 k-mesh, 10×10×10 k-mesh for the density of states): 45 s each on 16 vCPUs (AMD EPYC).", "Of these, the runs added for the analysis of the shells (methods run: r²SCAN) used 12 vCPU-minutes.", "Of these, the runs added for the analysis of the band edges (methods run: r²SCAN) used 12 vCPU-minutes.", "A calculation may also rest on runs that weren't added for it."]}}